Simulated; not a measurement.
{"series": "Loss of Cp from MCp(CO)2 as a radical, in the gas", "what_changes": "the central atom, M", "about": "These values are gathered from the members' own records, and the series may have further members that aren't given here. A pair of members is compared in the methods that have both. The methods disagree on it if two put it in opposite orders, each by more than any stated margin, and it's otherwise too close to tell if one is within that margin. Signs are counted likewise. A percentage is null where the mean size is within the margin. Agreement between methods doesn't show that they're right.", "quantities": [{"quantity": "the reaction's enthalpy at 298 K, in kJ/mol", "methods_and_checks": ["Single points, in Gaussian bases, on PBE0-D3(BJ) structures, with shared vibrational and spin–orbit terms. CCSD(T) is in a triple-zeta basis, with MP2's correction to quadruple zeta. A member may never have been made. The check that follows covers only the members that are marked as within it. On 30 measured transition metals' bond enthalpies (nearly all to F, Cl or methyl, and none of them to Zr or Hf), ωB97M-V is off by a mean of 18 kJ/mol (4.8%), and passes the marks that were set beforehand."], "members": [{"member": "CoCp(CO)2", "note": "ωB97M-V's reaction energy is 70 kJ/mol below CCSD(T)'s 418 (both electronic), so the main value is unsure. CCSD(T) is unsure for CoCp(CO)2, whose T1 diagnostic is 0.043. Its own record has more doubts.", "ωB97M-V": 325.6, "PBE0-D3(BJ)": 330.3, "r²SCAN-D4": 367.7, "ωB97M(2)": 474.9, "CCSD(T)": 395.8}, {"member": "RhCp(CO)2", "note": "ωB97M-V's reaction energy is 26 kJ/mol below CCSD(T)'s 411 (both electronic), so the main value is unsure. Its own record has more doubts.", "ωB97M-V": 368.8, "PBE0-D3(BJ)": 363.7, "r²SCAN-D4": 364.7, "ωB97M(2)": 412.7, "CCSD(T)": 394.9}, {"member": "IrCp(CO)2", "note": "The reaction energy by ωB97M(2) lies 37 kJ/mol outside the range of ωB97M-V, PBE0-D3(BJ) and r²SCAN-D4. Either side may be wrong, as where one determinant describes a species badly. Ir(CO)2 has a degenerate ground state, whose spin–orbit lowering (about 42 kJ/mol to first order) is treated only roughly, and may be missed in part or wholly. Every method shares that error.", "ωB97M-V": 385.5, "PBE0-D3(BJ)": 394.8, "r²SCAN-D4": 387.4, "ωB97M(2)": 431.4, "CCSD(T)": 401.2}], "agreement": {"margin": 4.0, "all methods": {"on_each_member's_sign": {"agree": 3, "disagree": 0}, "on_each_pair's_order": {"agree": 1, "disagree": 2}}, "PBE0-D3(BJ) against ωB97M-V": {"on_each_member's_sign": {"agree": 3, "disagree": 0}, "on_each_pair's_order": {"agree": 3, "disagree": 0}, "mean_difference": 2.97, "mean_absolute_difference_as_percent_of_the_mean_size": 1.8, "mean_absolute_difference_in_changes_between_members_as_percent_of_their_mean_size": 24.0}, "r²SCAN-D4 against ωB97M-V": {"on_each_member's_sign": {"agree": 3, "disagree": 0}, "on_each_pair's_order": {"agree": 2, "disagree": 0, "too_close_to_tell": 1}, "mean_difference": 13.3, "mean_absolute_difference_as_percent_of_the_mean_size": 4.5, "mean_absolute_difference_in_changes_between_members_as_percent_of_their_mean_size": 77.1}, "ωB97M(2) against ωB97M-V": {"on_each_member's_sign": {"agree": 3, "disagree": 0}, "on_each_pair's_order": {"agree": 1, "disagree": 2}, "mean_difference": 79.7, "mean_absolute_difference_as_percent_of_the_mean_size": 22.1, "mean_absolute_difference_in_changes_between_members_as_percent_of_their_mean_size": 176.0}, "CCSD(T) against ωB97M-V": {"on_each_member's_sign": {"agree": 3, "disagree": 0}, "on_each_pair's_order": {"agree": 2, "disagree": 0, "too_close_to_tell": 1}, "mean_difference": 37.3, "mean_absolute_difference_as_percent_of_the_mean_size": 10.4, "mean_absolute_difference_in_changes_between_members_as_percent_of_their_mean_size": 91.0}}}]}